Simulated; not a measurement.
{"formula": "Rb2Pd3S4", "space_group": "Fddd", "property": "infrared spectrum", "method": {"name": "r²SCAN, from the harmonic vibrations at Γ and the Born charges", "program": "dft", "known_error": "In our tests of r²SCAN on 200 measured infrared and Raman lines of 41 crystals, half of the frequencies were within 1.6% and nine in ten within 7%, soft ones worst, but no intensity was compared with a measurement."}, "notes": ["By symmetry, the optical modes are 5Ag + 6B1g + 8B2g + 8B3g, seen in Raman spectra alone; 5B1u + 7B2u + 7B3u, seen in infrared spectra alone; and 5Au, seen in neither.", "Only a few kinds of bond are examined in naming a mode's motion, so it may also stretch others.", "The lines are at their harmonic, transverse frequencies. Stability away from Γ wasn't calculated. Intensities are areas, averaged over directions and for a mole of the formula as it's written. A relative one has the largest as 100, and is null where symmetry forbids the line. Brackets give the direction of the field that is absorbed. Only the main shares of the kinetic energy are given.", "The remaining notes are on the crystal's structure and ground state.", "The gap in r²SCAN is typically 20 to 30% too narrow, by our tests."], "caution": "Some of these results are doubtful; see the notes after them.", "structure": {"origin_choice": 2, "cell": {"a": 6.156, "b": 10.805, "c": 27.037}, "sites": [["Rb", "16g", 0.125, 0.125, 0.5459], ["Pd", "8a", 0.125, 0.125, 0.125], ["Pd", "16g", 0.125, 0.125, 0.3745], ["S", "32h", 0.1215, 0.2909, 0.0682]], "relaxed_in": "r²SCAN", "starting_structure": "a calculated one from the Materials Project"}, "values": {"infrared_active_lines": 19, "strongest_line_cm-1": 293, "its_intensity_km_per_mol": 158, "total_intensity_km_per_mol": 635, "highest_polar_longitudinal_frequency_cm-1": 312, "lines": [{"frequency_cm-1": 22, "symmetry": "B3g", "relative_intensity": null, "raman_active": true, "kinetic_energy": "Pd 52%, Rb 28%, S 20%"}, {"frequency_cm-1": 23, "symmetry": "B2g", "relative_intensity": null, "raman_active": true, "kinetic_energy": "Pd 60%, S 23%, Rb 17%"}, {"frequency_cm-1": 42, "symmetry": "B1g", "relative_intensity": null, "raman_active": true, "kinetic_energy": "Pd 70%, S 25%"}, {"frequency_cm-1": 52, "symmetry": "B3u (∥ a)", "relative_intensity": 0, "raman_active": false, "kinetic_energy": "Rb 100%"}, {"frequency_cm-1": 53, "symmetry": "B2g", "relative_intensity": null, "raman_active": true, "kinetic_energy": "Rb 92%"}, {"frequency_cm-1": 56, "symmetry": "B2u (∥ b)", "relative_intensity": 0, "raman_active": false, "kinetic_energy": "Rb 100%"}, {"frequency_cm-1": 57, "symmetry": "B3g", "relative_intensity": null, "raman_active": true, "kinetic_energy": "Rb 81%"}, {"frequency_cm-1": 63, "symmetry": "B2u (∥ b)", "relative_intensity": 37, "raman_active": false, "kinetic_energy": "Rb 72%, Pd 20%"}, {"frequency_cm-1": 65, "symmetry": "B1u (∥ c)", "relative_intensity": 36, "raman_active": false, "kinetic_energy": "Rb 72%, Pd 20%"}, {"frequency_cm-1": 68, "symmetry": "B1g", "relative_intensity": null, "raman_active": true, "kinetic_energy": "Rb 95%"}, {"frequency_cm-1": 68, "symmetry": "B3u (∥ a)", "relative_intensity": 41, "raman_active": false, "kinetic_energy": "Rb 72%, Pd 20%"}, {"frequency_cm-1": 73, "symmetry": "B3g", "relative_intensity": null, "raman_active": true, "kinetic_energy": "Rb 91%"}, {"frequency_cm-1": 74, "symmetry": "B2g", "relative_intensity": null, "raman_active": true, "kinetic_energy": "Rb 91%"}, {"frequency_cm-1": 76, "symmetry": "Ag", "relative_intensity": null, "raman_active": true, "kinetic_energy": "Rb 100%"}, {"frequency_cm-1": 80, "symmetry": "Au", "relative_intensity": null, "raman_active": false, "kinetic_energy": "Rb 99%"}, {"frequency_cm-1": 89, "symmetry": "B3u (∥ a)", "relative_intensity": 0, "raman_active": false, "kinetic_energy": "Pd 100%"}, {"frequency_cm-1": 89, "symmetry": "B3g", "relative_intensity": null, "raman_active": true, "kinetic_energy": "Pd 100%"}, {"frequency_cm-1": 128, "symmetry": "Au", "relative_intensity": null, "raman_active": false, "kinetic_energy": "Pd 68%, S 32%"}, {"frequency_cm-1": 128, "symmetry": "B1g", "relative_intensity": null, "raman_active": true, "kinetic_energy": "Pd 69%, S 31%"}, {"frequency_cm-1": 129, "symmetry": "B1u (∥ c)", "relative_intensity": 0, "raman_active": false, "kinetic_energy": "Pd 69%, S 30%"}, {"frequency_cm-1": 129, "symmetry": "Ag", "relative_intensity": null, "raman_active": true, "kinetic_energy": "Pd 69%, S 31%"}, {"frequency_cm-1": 148, "symmetry": "B3u (∥ a)", "relative_intensity": 0, "raman_active": false, "kinetic_energy": "Pd 86%"}, {"frequency_cm-1": 148, "symmetry": "B2u (∥ b)", "relative_intensity": 0, "raman_active": false, "kinetic_energy": "Pd 86%"}, {"frequency_cm-1": 148, "symmetry": "B3g", "relative_intensity": null, "raman_active": true, "kinetic_energy": "Pd 86%"}, {"frequency_cm-1": 148, "symmetry": "B2g", "relative_intensity": null, "raman_active": true, "kinetic_energy": "Pd 86%"}, {"frequency_cm-1": 194, "symmetry": "B2u (∥ b)", "relative_intensity": 0, "raman_active": false, "kinetic_energy": "Pd 62%, S 38%"}, {"frequency_cm-1": 195, "symmetry": "B2g", "relative_intensity": null, "raman_active": true, "kinetic_energy": "Pd 63%, S 37%"}, {"frequency_cm-1": 238, "symmetry": "B3u (∥ a)", "relative_intensity": 0, "raman_active": false, "kinetic_energy": "S 100%", "motion": "stretches Pd–S"}, {"frequency_cm-1": 238, "symmetry": "B2u (∥ b)", "relative_intensity": 0, "raman_active": false, "kinetic_energy": "S 100%", "motion": "stretches Pd–S"}, {"frequency_cm-1": 238, "symmetry": "B3g", "relative_intensity": null, "raman_active": true, "kinetic_energy": "S 100%", "motion": "stretches Pd–S"}, {"frequency_cm-1": 239, "symmetry": "B2g", "relative_intensity": null, "raman_active": true, "kinetic_energy": "S 100%", "motion": "stretches Pd–S"}, {"frequency_cm-1": 252, "symmetry": "B1g", "relative_intensity": null, "raman_active": true, "kinetic_energy": "S 70%, Pd 30%", "motion": "stretches Pd–S"}, {"frequency_cm-1": 252, "symmetry": "B1u (∥ c)", "relative_intensity": 0, "raman_active": false, "kinetic_energy": "S 70%, Pd 30%", "motion": "stretches Pd–S"}, {"frequency_cm-1": 254, "symmetry": "Au", "relative_intensity": null, "raman_active": false, "kinetic_energy": "S 69%, Pd 31%", "motion": "stretches Pd–S"}, {"frequency_cm-1": 255, "symmetry": "Ag", "relative_intensity": null, "raman_active": true, "kinetic_energy": "S 70%, Pd 30%", "motion": "stretches Pd–S"}, {"frequency_cm-1": 275, "symmetry": "Au", "relative_intensity": null, "raman_active": false, "kinetic_energy": "S 100%", "motion": "stretches Pd–S"}, {"frequency_cm-1": 275, "symmetry": "Ag", "relative_intensity": null, "raman_active": true, "kinetic_energy": "S 99%", "motion": "stretches Pd–S"}, {"frequency_cm-1": 275, "symmetry": "B1u (∥ c)", "relative_intensity": 5, "raman_active": false, "kinetic_energy": "S 99%", "motion": "stretches Pd–S"}, {"frequency_cm-1": 277, "symmetry": "B1g", "relative_intensity": null, "raman_active": true, "kinetic_energy": "S 99%", "motion": "stretches Pd–S"}, {"frequency_cm-1": 282, "symmetry": "B3u (∥ a)", "relative_intensity": 3, "raman_active": false, "kinetic_energy": "S 100%", "motion": "stretches Pd–S"}, {"frequency_cm-1": 282, "symmetry": "B3g", "relative_intensity": null, "raman_active": true, "kinetic_energy": "S 98%", "motion": "stretches Pd–S"}, {"frequency_cm-1": 288, "symmetry": "B1u (∥ c)", "relative_intensity": 78, "raman_active": false, "kinetic_energy": "S 72%, Pd 28%", "motion": "stretches Pd–S"}, {"frequency_cm-1": 293, "symmetry": "B2u (∥ b)", "relative_intensity": 100, "raman_active": false, "kinetic_energy": "S 58%, Pd 42%", "motion": "stretches Pd–S"}, {"frequency_cm-1": 293, "symmetry": "B3u (∥ a)", "relative_intensity": 99, "raman_active": false, "kinetic_energy": "S 58%, Pd 42%", "motion": "stretches Pd–S"}, {"frequency_cm-1": 294, "symmetry": "B2g", "relative_intensity": null, "raman_active": true, "kinetic_energy": "S 58%, Pd 42%", "motion": "stretches Pd–S"}, {"frequency_cm-1": 295, "symmetry": "B3g", "relative_intensity": null, "raman_active": true, "kinetic_energy": "S 60%, Pd 40%", "motion": "stretches Pd–S"}, {"frequency_cm-1": 300, "symmetry": "B1g", "relative_intensity": null, "raman_active": true, "kinetic_energy": "S 74%, Pd 26%", "motion": "stretches Pd–S"}, {"frequency_cm-1": 312, "symmetry": "B2u (∥ b)", "relative_intensity": 0, "raman_active": false, "kinetic_energy": "S 62%, Pd 38%", "motion": "stretches Pd–S"}, {"frequency_cm-1": 316, "symmetry": "B2g", "relative_intensity": null, "raman_active": true, "kinetic_energy": "S 63%, Pd 37%", "motion": "stretches Pd–S"}, {"frequency_cm-1": 355, "symmetry": "Au", "relative_intensity": null, "raman_active": false, "kinetic_energy": "S 100%", "motion": "stretches Pd–S"}, {"frequency_cm-1": 356, "symmetry": "Ag", "relative_intensity": null, "raman_active": true, "kinetic_energy": "S 100%", "motion": "stretches Pd–S"}]}, "ground_state": {"method": "r²SCAN", "program": "dft", "energy_above_hull_meV_per_atom": 0, "magnetic_order": "none"}, "notes_on_the_results": {"notes": ["The second strongest line, at 293 cm⁻¹, is 99% as strong as the strongest, so a small error could make them change places.", "The Born charges, as means over directions and each element's atoms, are 1.41 for Rb, 0.51 for Pd and −1.09 for S. A line's dipole needn't follow from the mean Born charges, since their principal values run from −0.42 to 1.43 for Pd."]}, "run_times": {"this_property": ["r²SCAN DFPT Γ-point phonons, permittivity and Born charges with their ground state (18 atoms, 36 k-points, further k-points of its own for the field's response): 2.6 min on 16 vCPUs (Intel Xeon)."]}}